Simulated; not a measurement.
{"formula": "Hf2GaAl5", "space_group": "Pbam", "property": "electric field gradients and quadrupole couplings", "method": {"name": "r²SCAN", "program": "dft", "known_error": "In our tests on 74 crystals, 83 quadrupole couplings of various elements lay typically 10% from the measured ones, and within 25% four times in five, though small ones can be far off."}, "notes": ["The gradients are for atoms at rest. Vzz is the tensor's principal value of largest size. A coupling is the size of eQVzz/h, for the isotope's tabulated quadrupole moment Q (Stone, IAEA, INDC(NDS)-0833, 2021). A site's number counts its element's sites in the structure's order.", "Spin–orbit coupling is left out, which can move the gradients at and beside Hf. In our tests it moved some heavy elements' by next to nothing, and Bi's in Bi₂Se₃ by over half."], "caution": "Some of these results are doubtful; see the notes after them.", "values": {"sites": {"Hf": {"Vzz_1e21_V_per_m2": null}, "Ga": {"Vzz_1e21_V_per_m2": 6.79, "asymmetry": 0.03, "isotope": "69Ga", "quadrupole_coupling_size_MHz": 28.1, "highest_NQR_line_MHz": 14.0}, "Al1": {"Vzz_1e21_V_per_m2": 2.37, "asymmetry": 0.16, "Vzz_axis": "at 53° to its shortest bond (to Al)", "isotope": "27Al", "quadrupole_coupling_size_MHz": 8.41, "highest_NQR_line_MHz": 2.51}, "Al2": {"Vzz_1e21_V_per_m2": 2.32, "asymmetry": 0.22, "Vzz_axis": "along c", "isotope": "27Al", "quadrupole_coupling_size_MHz": 8.23, "highest_NQR_line_MHz": 2.45}, "Al3": {"Vzz_1e21_V_per_m2": 2.28, "asymmetry": 0.08, "Vzz_axis": "at 46° to its shortest bond (to Al)", "isotope": "27Al", "quadrupole_coupling_size_MHz": 8.1, "highest_NQR_line_MHz": 2.43}}}, "structure": {"cell": {"a": 5.738, "b": 11.486, "c": 4.054}, "sites": [["Hf", "4g", 0.2466, 0.1239, 0], ["Ga", "2b", 0, 0, 0.5], ["Al", "2d", 0, 0.5, 0.5], ["Al", "4g", 0.2461, 0.3733, 0], ["Al", "4h", 0.0016, 0.7492, 0.5]], "relaxed_in": "r²SCAN", "starting_structure": "a calculated one from the Alexandria database"}, "ground_state": {"method": "r²SCAN", "program": "dft", "energy_above_hull_meV_per_atom": 45, "magnetic_order": "none"}, "notes_on_the_results": {"notes": ["In 10²¹ V/m², Vzz comes out as −0.24 (asymmetry 0.44) at Hf. That isn't given as a value, since it changes much with the k-points.", "By Löwdin's projections, Al1's p orbital along the axis of Vzz holds 0.62 electrons, and the two across it 0.75 each on average; Al2's p orbital along the axis of Vzz holds 0.62 electrons, and the two across it 0.75 each on average; Al3's p orbital along the axis of Vzz holds 0.63 electrons, and the two across it 0.76 each on average. These counts move charge from anions to cations, so they compare only between sites with like neighbours, and to about 0.03 electron. In our tests an imbalance of under 0.2 electron followed the gradient poorly.", "At Ga, a coarser mesh of k-points may change the gradient by up to a quarter, or by 0.04 × 10²¹ V/m² where it is small."]}, "run_times": {"this_property": ["r²SCAN single point with electric field gradients, 2 runs (16 atoms): 13 s (324 k-points) and 16 s (704 k-points) on 16 vCPUs (AMD EPYC).", "r²SCAN single point (16 atoms, 324 k-points): 15 s on 16 vCPUs (Intel Xeon).", "Together these used 12 vCPU-minutes."]}}